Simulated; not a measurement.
{"formula": "TbCl2F", "space_group": "C2/c", "property": "infrared spectrum", "method": {"name": "r²SCAN, from the harmonic vibrations at Γ and the Born charges", "program": "our DFT code", "known_error": "In our tests of r²SCAN on 200 measured infrared and Raman lines of 41 crystals, half of the frequencies were within 1.6% and nine in ten within 7%, soft ones worst, but no intensity was compared with a measurement; none of those tests used our PAW files with 4f in the core."}, "notes": ["By symmetry, the optical modes are 4Ag + 5Bg, seen in Raman spectra alone; and 6Au + 6Bu, seen in infrared spectra alone.", "Only a few kinds of bond are examined in naming a mode's motion, so it may also stretch others.", "The lines are at their harmonic, transverse frequencies. Stability away from Γ wasn't calculated. Intensities are areas, averaged over directions and for a mole of the formula as it's written. A relative one has the largest as 100, and is null where symmetry forbids the line. Brackets give the direction of the field that is absorbed. Only the main shares of the kinetic energy are given.", "The remaining notes are on the crystal's structure and ground state.", "Tb is calculated as trivalent, with its 4f electrons held in the core, so their moment and levels are left out. Its PAW file is pslibrary's, regenerated with an added f projector that was set by agreement with VASP.", "Tb's filled 4f level can really lie above the anions' bands, and narrow the gap greatly.", "The gap in r²SCAN is usually too narrow, unless a real 4f level lies inside it."], "caution": "Some of these results are doubtful; see the notes after them.", "structure": {"cell": {"a": 8.884, "b": 5.808, "c": 6.827, "beta": 109.79}, "sites": [["Tb", "4e", 0, 0.2316, 0.25], ["Cl", "8f", 0.1896, 0.4732, 0.6059], ["F", "4a", 0, 0, 0]], "relaxed_in": "r²SCAN", "starting_structure": "a calculated one from the Materials Project"}, "values": {"infrared_active_lines": 12, "strongest_line_cm-1": 428, "its_intensity_km_per_mol": 283, "total_intensity_km_per_mol": 1108, "highest_polar_longitudinal_frequency_cm-1": 524, "lines": [{"frequency_cm-1": 81, "symmetry": "Ag", "relative_intensity": null, "raman_active": true, "kinetic_energy": "Cl 100%"}, {"frequency_cm-1": 89, "symmetry": "Bg", "relative_intensity": null, "raman_active": true, "kinetic_energy": "Tb 97%"}, {"frequency_cm-1": 104, "symmetry": "Bu (⊥ b)", "relative_intensity": 9, "raman_active": false, "kinetic_energy": "Cl 75%"}, {"frequency_cm-1": 116, "symmetry": "Au (∥ b)", "relative_intensity": 27, "raman_active": false, "kinetic_energy": "Cl 68%, Tb 25%"}, {"frequency_cm-1": 132, "symmetry": "Bu (⊥ b)", "relative_intensity": 34, "raman_active": false, "kinetic_energy": "F 71%, Tb 15%"}, {"frequency_cm-1": 134, "symmetry": "Au (∥ b)", "relative_intensity": 18, "raman_active": false, "kinetic_energy": "Cl 57%, F 39%"}, {"frequency_cm-1": 135, "symmetry": "Ag", "relative_intensity": null, "raman_active": true, "kinetic_energy": "Tb 98%"}, {"frequency_cm-1": 152, "symmetry": "Bg", "relative_intensity": null, "raman_active": true, "kinetic_energy": "Cl 95%"}, {"frequency_cm-1": 159, "symmetry": "Bu (⊥ b)", "relative_intensity": 90, "raman_active": false, "kinetic_energy": "Cl 44%, Tb 35%, F 21%"}, {"frequency_cm-1": 187, "symmetry": "Au (∥ b)", "relative_intensity": 2, "raman_active": false, "kinetic_energy": "F 65%, Cl 35%"}, {"frequency_cm-1": 187, "symmetry": "Bg", "relative_intensity": null, "raman_active": true, "kinetic_energy": "Tb 95%"}, {"frequency_cm-1": 197, "symmetry": "Bu (⊥ b)", "relative_intensity": 23, "raman_active": false, "kinetic_energy": "Cl 79%, F 17%"}, {"frequency_cm-1": 202, "symmetry": "Ag", "relative_intensity": null, "raman_active": true, "kinetic_energy": "Cl 100%"}, {"frequency_cm-1": 202, "symmetry": "Au (∥ b)", "relative_intensity": 6, "raman_active": false, "kinetic_energy": "F 51%, Cl 47%"}, {"frequency_cm-1": 228, "symmetry": "Bg", "relative_intensity": null, "raman_active": true, "kinetic_energy": "Cl 100%"}, {"frequency_cm-1": 238, "symmetry": "Bu (⊥ b)", "relative_intensity": 0, "raman_active": false, "kinetic_energy": "F 68%, Cl 31%"}, {"frequency_cm-1": 241, "symmetry": "Au (∥ b)", "relative_intensity": 15, "raman_active": false, "kinetic_energy": "Cl 61%, F 37%"}, {"frequency_cm-1": 252, "symmetry": "Ag", "relative_intensity": null, "raman_active": true, "kinetic_energy": "Cl 98%"}, {"frequency_cm-1": 257, "symmetry": "Bg", "relative_intensity": null, "raman_active": true, "kinetic_energy": "Cl 97%"}, {"frequency_cm-1": 428, "symmetry": "Bu (⊥ b)", "relative_intensity": 100, "raman_active": false, "kinetic_energy": "F 95%", "motion": "stretches Tb–F"}, {"frequency_cm-1": 481, "symmetry": "Au (∥ b)", "relative_intensity": 68, "raman_active": false, "kinetic_energy": "F 95%", "motion": "stretches Tb–F"}]}, "ground_state": {"method": "r²SCAN", "program": "our DFT code", "energy_above_hull_meV_per_atom": 2, "magnetic_order_without_4f_moments": "none"}, "notes_on_the_results": {"notes": ["The second strongest line, at 159 cm⁻¹, is 90% as strong as the strongest, so a small error could make them change places.", "The Born charges, as means over directions and each element's atoms, are 4.03 for Tb, −1.25 for Cl and −1.53 for F. A line's dipole needn't follow from the mean Born charges, since their principal values run from −1.87 to −0.53 for Cl and from −2.86 to −0.77 for F."]}, "run_times": {"this_property": ["Our DFT code, r²SCAN DFPT Γ-point phonons, permittivity and Born charges with their ground state (8 atoms, 72 k-points, 288-point k-mesh for the field's response in a reduced basis, 480-point k-mesh for the sum of the electric susceptibility): 1.7 min on 16 vCPUs (Intel Xeon)."]}}